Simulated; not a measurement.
{"formula": "Ba4Mg(CN2)4F2", "space_group": "P2_1/c", "property": "large polarons", "method": {"name": "r²SCAN, by Fröhlich's model and Feynman's solution of it, from the band masses, the Born charges and the vibrations at Γ", "program": "dft", "known_error": "In our tests on six simple semiconductors and halides, the electrons' coupling lay within 20% of the value that follows from measurements in five (listed by Devreese, arXiv:cond-mat/0004497) and was half of it in CuCl (whose measured phonon we took from memory), and holes, edges of d or f bands and compounds of Pb, Bi or Po weren't tested."}, "notes": ["Masses are in electron masses, at the polar phonons' energy from each band edge, and α is the Fröhlich coupling. The model leaves out short-range forces, which can trap a carrier whatever its α.", "Here k is in the reciprocal vectors of the cell that is given.", "The remaining notes are on the crystal's structure and ground state.", "The gap in r²SCAN is typically 20 to 30% too narrow, by our tests."], "values": {"electron_frohlich_coupling": 4.83, "electron_polaron_binding_meV": 221, "electron_polaron_mass_m_e": 6.9, "hole_frohlich_coupling": 5.38, "hole_polaron_binding_meV": 249, "hole_polaron_mass_m_e": null, "mean_longitudinal_polar_phonon_meV": 43}, "structure": {"cell": {"a": 8.393, "b": 8.571, "c": 8.431, "beta": 109.19}, "sites": [["Ba", "4e", 0.2571, 0.1731, 0.7578], ["Ba", "4e", 0.2884, 0.6673, 0.9124], ["Mg", "2a", 0, 0, 0], ["C", "4e", 0.0068, 0.6439, 0.1446], ["C", "4e", 0.4242, 0.0552, 0.1597], ["N", "4e", 0.0014, 0.0427, 0.2555], ["N", "4e", 0.0136, 0.7481, 0.0473], ["N", "4e", 0.2821, 0.0024, 0.0897], ["N", "4e", 0.4362, 0.6122, 0.2674], ["F", "4e", 0.3707, 0.1298, 0.4981]], "relaxed_in": "r²SCAN", "starting_structure": "a calculated one from the Materials Project"}, "ground_state": {"method": "r²SCAN", "program": "dft", "energy_above_hull_meV_per_atom": 0, "magnetic_order": "none"}, "notes_on_the_results": {"notes": ["ε∞ is 3.41 and ε₀ is 11.3, and 1/ε∞ − 1/ε₀, as a mean over directions, is 0.205. The longitudinal polar modes that screen most lie between 22 and 48 meV.", "Electrons, at a point near k = (0.23, 0, −0.12): the conductivity mass is 1.7, and α uses ⟨√m⟩² = 1.6. Summed over the polar modes, α is 4.83, and with a mean phonon of 43 meV the length √(ħ/2mω) is 7.4 Å. The polaron is bound by 221 meV, and its mass is 6.9. With the band's anisotropy, the coupling adds to the polaron's mass, to first order, as α = 5.43 would in a round band. By direction and band, the masses run from about 0.93 to 4.1 or more, so one mass stands for them only roughly. The band is no ellipsoid, and by a rough estimate its warping could change the polaron's mass by a tenth to a fifth. At Γ the conduction bands are within 0.03 eV of this edge, which a parabola with that conductivity mass wouldn't be, so the electrons' values are rough.", "Holes, at Γ: the conductivity mass is 2.1, and α uses ⟨√m⟩² = 2.0. Summed over the polar modes, α is 5.38, and with a mean phonon of 43 meV the length √(ħ/2mω) is 6.7 Å. The polaron is bound by 249 meV, and its mass is 11. With the band's anisotropy, the coupling adds to the polaron's mass, to first order, as α = 5.71 would in a round band. The polaron's mass counts as no value, since at so strong a coupling it rises steeply with any error in α, and the carrier may trap itself.", "Each band within 0.12 eV of an edge is calculated out to 0.4 Å⁻¹ from it, and interpolated smoothly between the calculated directions. The conductivity mass is from the carriers' mean squared speed in those bands, by Boltzmann's weights. Their kT is set to two fifths of the phonons' energy, so that a parabolic band's current would be carried at that energy.", "For the coupling and the range of masses, a band is taken as a parabola in each direction, which understates α and the polaron's mass where it flattens further out. Where it doesn't reach the phonons' energy, the parabola is fitted where it comes nearest to that, and is rough. In the coupling, a split-off band counts by its Boltzmann factor at 300 K, or is left out if it's over 0.04 eV away and flat in some direction. A polaron's mass is the conductivity mass times the factor that Feynman's whole solution gives for the ellipsoid that best fits its band."]}, "run_times": {"this_property": ["r²SCAN DFPT Γ-point phonons, permittivity and Born charges with their ground state (38 atoms, 3×3×3 k-mesh, further k-points of its own for the field's response): 2.8 min on 16 vCPUs (AMD EPYC).", "r²SCAN single point with band energies, 3 runs (38 atoms, 3×3×3 k-mesh): from 8 s (bands at 1 k-point) to 41 s (bands at 105 k-points) on 16 vCPUs (AMD EPYC), summing to 90 s.", "Together these used 68 vCPU-minutes."]}}